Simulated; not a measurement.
{"series": "Ions by the loss of X from Sn(OMe)2X, in the gas", "what_changes": "the ligand X", "about": "These values are gathered from the members' own records, and the series may have further members that aren't given here. A pair of members is compared in the methods that have both. The methods disagree on it if two put it in opposite orders, each by more than any stated margin, and it's otherwise too close to tell if one is within that margin. Signs are counted likewise. A percentage is null where the mean size is within the margin. Agreement between methods doesn't show that they're right.", "quantities": [{"quantity": "the threshold at 0 K of dissociative attachment, with the electron on what is lost, in eV", "methods_and_checks": ["A threshold is the least energy that an electron has to bring for the parts at rest, with no barrier or resonance calculated, and a negative one means that the step gives out energy. Single points in PySCF, in a triple-zeta basis with diffuse functions (quadruple zeta for CCSD(T)), on ωB97X-D3(BJ) structures, with a shared spin–orbit shift and, unless the value is vertical, zero-point energy. A member may never have been made. Each ion has the lowest form that any start reached. Other isomers weren't searched for, and may lie lower. Thresholds of attachment aren't checked against measurements."], "members": [{"member": "e⁻ + SnH(OMe)2 → Sn(OMe)2 + H⁻ (X = H)", "ωB97M-V": 0.15, "PBE0-D3(BJ)": 0.34, "r²SCAN-D4": 0.34, "B2GP-PLYP-D3(BJ)": 0.25, "CCSD(T)": 0.14}, {"member": "e⁻ + SnMe(OMe)2 → Sn(OMe)2 + CH3⁻ (X = Me)", "ωB97M-V": 0.73, "PBE0-D3(BJ)": 0.89, "r²SCAN-D4": 0.87, "B2GP-PLYP-D3(BJ)": 0.7, "CCSD(T)": 0.68}, {"member": "e⁻ + Sn(OMe)3 → Sn(OMe)2 + OCH3⁻ (X = OMe, methoxo)", "ωB97M-V": -0.32, "PBE0-D3(BJ)": -0.25, "r²SCAN-D4": -0.15, "B2GP-PLYP-D3(BJ)": -0.35, "CCSD(T)": -0.31}], "agreement": {"margin": 0.05, "all methods": {"on_each_member's_sign": {"agree": 3, "disagree": 0}, "on_each_pair's_order": {"agree": 3, "disagree": 0}}, "PBE0-D3(BJ) against ωB97M-V": {"on_each_member's_sign": {"agree": 3, "disagree": 0}, "on_each_pair's_order": {"agree": 3, "disagree": 0}, "mean_difference": 0.14, "mean_absolute_difference_as_percent_of_the_mean_size": 35.0, "mean_absolute_difference_in_changes_between_members_as_percent_of_their_mean_size": 11.4}, "r²SCAN-D4 against ωB97M-V": {"on_each_member's_sign": {"agree": 3, "disagree": 0}, "on_each_pair's_order": {"agree": 3, "disagree": 0}, "mean_difference": 0.167, "mean_absolute_difference_as_percent_of_the_mean_size": 41.7, "mean_absolute_difference_in_changes_between_members_as_percent_of_their_mean_size": 4.8}, "B2GP-PLYP-D3(BJ) against ωB97M-V": {"on_each_member's_sign": {"agree": 3, "disagree": 0}, "on_each_pair's_order": {"agree": 3, "disagree": 0}, "mean_difference": 0.0133, "mean_absolute_difference_as_percent_of_the_mean_size": 13.3, "mean_absolute_difference_in_changes_between_members_as_percent_of_their_mean_size": 12.4}, "CCSD(T) against ωB97M-V": {"on_each_member's_sign": {"agree": 3, "disagree": 0}, "on_each_pair's_order": {"agree": 3, "disagree": 0}, "mean_difference": -0.0167, "mean_absolute_difference_as_percent_of_the_mean_size": 5.8, "mean_absolute_difference_in_changes_between_members_as_percent_of_their_mean_size": 5.7}}}, {"quantity": "the threshold at 0 K of dissociative ionisation, in eV", "methods_and_checks": ["A threshold is the least energy that an electron has to bring for the parts at rest, with no barrier or resonance calculated, and a negative one means that the step gives out energy. Single points in PySCF, in a triple-zeta basis with diffuse functions (quadruple zeta for CCSD(T)), on ωB97X-D3(BJ) structures, with a shared spin–orbit shift and, unless the value is vertical, zero-point energy. A member may never have been made. Each ion has the lowest form that any start reached. Other isomers weren't searched for, and may lie lower. The check that follows covers only the members that are marked as within it. On 16 measured thresholds of dissociative ionisation (of halomethanes, three hydrides and three carbonyls), ωB97M-V is off by a mean of 0.25 eV (2.1%), which passes the limit of 3% that was set beforehand, as do its trends."], "members": [{"member": "e⁻ + SnH(OMe)2 → Sn(OMe)2⁺ (rearranged) + H + 2 e⁻ (X = H)", "note": "Sn(OMe)2⁺ has 1 stretched or broken C–H bond (2.16 Å) and 1 new O–H contact at a bonding distance (0.98 Å). So this value isn't comparable with an intact ion's.", "ωB97M-V": 9.26, "PBE0-D3(BJ)": 9.17, "r²SCAN-D4": 9.29, "B2GP-PLYP-D3(BJ)": 9.11, "CCSD(T)": 9.31}, {"member": "e⁻ + SnMe(OMe)2 → Sn(OMe)2⁺ (rearranged) + CH3 + 2 e⁻ (X = Me)", "note": "Sn(OMe)2⁺ has 1 stretched or broken C–H bond (2.16 Å) and 1 new O–H contact at a bonding distance (0.98 Å). So this value isn't comparable with an intact ion's.", "ωB97M-V": 9.13, "PBE0-D3(BJ)": 9.07, "r²SCAN-D4": 9.01, "B2GP-PLYP-D3(BJ)": 9.0, "CCSD(T)": 9.18}, {"member": "e⁻ + Sn(OMe)3 → Sn(OMe)2⁺ (rearranged) + OCH3 + 2 e⁻ (X = OMe, methoxo)", "note": "Sn(OMe)2⁺ has 1 stretched or broken C–H bond (2.16 Å) and 1 new O–H contact at a bonding distance (0.98 Å). So this value isn't comparable with an intact ion's.", "ωB97M-V": 9.49, "PBE0-D3(BJ)": 9.38, "r²SCAN-D4": 9.5, "B2GP-PLYP-D3(BJ)": 9.49, "CCSD(T)": 9.68}], "agreement": {"margin": 0.05, "all methods": {"on_each_member's_sign": {"agree": 3, "disagree": 0}, "on_each_pair's_order": {"agree": 3, "disagree": 0}}, "PBE0-D3(BJ) against ωB97M-V": {"on_each_member's_sign": {"agree": 3, "disagree": 0}, "on_each_pair's_order": {"agree": 3, "disagree": 0}, "mean_difference": -0.0867, "mean_absolute_difference_as_percent_of_the_mean_size": 0.9, "mean_absolute_difference_in_changes_between_members_as_percent_of_their_mean_size": 13.9}, "r²SCAN-D4 against ωB97M-V": {"on_each_member's_sign": {"agree": 3, "disagree": 0}, "on_each_pair's_order": {"agree": 3, "disagree": 0}, "mean_difference": -0.0267, "mean_absolute_difference_as_percent_of_the_mean_size": 0.6, "mean_absolute_difference_in_changes_between_members_as_percent_of_their_mean_size": 41.7}, "B2GP-PLYP-D3(BJ) against ωB97M-V": {"on_each_member's_sign": {"agree": 3, "disagree": 0}, "on_each_pair's_order": {"agree": 3, "disagree": 0}, "mean_difference": -0.0933, "mean_absolute_difference_as_percent_of_the_mean_size": 1.0, "mean_absolute_difference_in_changes_between_members_as_percent_of_their_mean_size": 41.7}, "CCSD(T) against ωB97M-V": {"on_each_member's_sign": {"agree": 3, "disagree": 0}, "on_each_pair's_order": {"agree": 3, "disagree": 0}, "mean_difference": 0.0967, "mean_absolute_difference_as_percent_of_the_mean_size": 1.0, "mean_absolute_difference_in_changes_between_members_as_percent_of_their_mean_size": 38.9}}}, {"quantity": "the threshold at 0 K of dissociative attachment, with the electron on what remains, in eV", "methods_and_checks": ["A threshold is the least energy that an electron has to bring for the parts at rest, with no barrier or resonance calculated, and a negative one means that the step gives out energy. Single points in PySCF, in a triple-zeta basis with diffuse functions (quadruple zeta for CCSD(T)), on ωB97X-D3(BJ) structures, with a shared spin–orbit shift and, unless the value is vertical, zero-point energy. A member may never have been made. Each ion has the lowest form that any start reached. Other isomers weren't searched for, and may lie lower. Thresholds of attachment aren't checked against measurements."], "members": [{"member": "e⁻ + SnH(OMe)2 → Sn(OMe)2⁻ + H (X = H)", "ωB97M-V": 0.24, "PBE0-D3(BJ)": 0.19, "r²SCAN-D4": 0.25, "B2GP-PLYP-D3(BJ)": 0.15, "CCSD(T)": 0.19}, {"member": "e⁻ + SnMe(OMe)2 → Sn(OMe)2⁻ + CH3 (X = Me)", "ωB97M-V": 0.1, "PBE0-D3(BJ)": 0.09, "r²SCAN-D4": -0.02, "B2GP-PLYP-D3(BJ)": 0.04, "CCSD(T)": 0.06}, {"member": "e⁻ + Sn(OMe)3 → Sn(OMe)2⁻ + OCH3 (X = OMe, methoxo)", "ωB97M-V": 0.46, "PBE0-D3(BJ)": 0.4, "r²SCAN-D4": 0.47, "B2GP-PLYP-D3(BJ)": 0.53, "CCSD(T)": 0.56}], "agreement": {"margin": 0.05, "all methods": {"on_each_member's_sign": {"agree": 2, "disagree": 0, "too_close_to_tell": 1}, "on_each_pair's_order": {"agree": 3, "disagree": 0}}, "PBE0-D3(BJ) against ωB97M-V": {"on_each_member's_sign": {"agree": 3, "disagree": 0}, "on_each_pair's_order": {"agree": 3, "disagree": 0}, "mean_difference": -0.04, "mean_absolute_difference_as_percent_of_the_mean_size": 15.0, "mean_absolute_difference_in_changes_between_members_as_percent_of_their_mean_size": 13.9}, "r²SCAN-D4 against ωB97M-V": {"on_each_member's_sign": {"agree": 2, "disagree": 0, "too_close_to_tell": 1}, "on_each_pair's_order": {"agree": 3, "disagree": 0}, "mean_difference": -0.0333, "mean_absolute_difference_as_percent_of_the_mean_size": 17.5, "mean_absolute_difference_in_changes_between_members_as_percent_of_their_mean_size": 36.1}, "B2GP-PLYP-D3(BJ) against ωB97M-V": {"on_each_member's_sign": {"agree": 2, "disagree": 0, "too_close_to_tell": 1}, "on_each_pair's_order": {"agree": 3, "disagree": 0}, "mean_difference": -0.0267, "mean_absolute_difference_as_percent_of_the_mean_size": 27.5, "mean_absolute_difference_in_changes_between_members_as_percent_of_their_mean_size": 44.4}, "CCSD(T) against ωB97M-V": {"on_each_member's_sign": {"agree": 3, "disagree": 0}, "on_each_pair's_order": {"agree": 3, "disagree": 0}, "mean_difference": 0.00333, "mean_absolute_difference_as_percent_of_the_mean_size": 23.8, "mean_absolute_difference_in_changes_between_members_as_percent_of_their_mean_size": 41.7}}}]}